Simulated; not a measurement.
{"formula": "BaSrZn2Sn2", "space_group": "P-3m1", "property": "surface energy and work function", "of": {"face": "(1 0 -1 2)", "termination": "Sn, with Zn at 0.16 Å beneath it as cut"}, "method": {"name": "r²SCAN on a slab", "program": "dft", "known_error": "In our r²SCAN tests, work functions were 0.2 eV too low on average and up to 0.7 (37 faces of 16 crystals), and five elements' mean surface energies within 21% of measurement; compounds' are untested."}, "notes": ["The surface stress is rough: in our test on one face of a metal, it went from 0.8 to 1.9 N/m with the mesh and the thickness.", "The slab is bare and stoichiometric. A learned potential (PET-OMat) chose its cut and starting positions, from which r²SCAN relaxed it, with its middle held. A reconstruction may have been missed, and no other thickness was tried.", "The values leave out spin–orbit coupling."], "values": {"surface_energy_J_per_m2": 0.73, "work_function_eV": 3.48, "tensile_surface_stress_averaged_over_directions_N_per_m": 0.4, "outer_atoms_move_out_from_slab_middle_A": {"Sn": -0.07}}, "structure": {"cell": {"a": 4.652, "c": 9.57}, "sites": [["Ba", "1a", 0, 0, 0], ["Sr", "1b", 0, 0, 0.5], ["Zn", "2d", "1/3", "2/3", 0.2667], ["Sn", "2d", "1/3", "2/3", 0.74]], "relaxed_in": "r²SCAN", "starting_structure": "a calculated one from the Open Quantum Materials Database", "slab": {"atoms": 30, "thickness_A": 15.4, "surface_cell": {"a": 4.65, "b": 12.51, "gamma": 90.0}}}, "ground_state": {"method": "r²SCAN", "program": "dft", "energy_above_hull_meV_per_atom": 0, "magnetic_order": "none"}, "notes_on_the_results": {"notes": ["The cut breaks 6.9 Ba–Zn (3.70 Å), 6.9 Sr–Sn (3.53 Å), 3.4 Ba–Sn (3.66 Å), 3.4 Sr–Zn (3.49 Å) and 3.4 Zn–Sn (2.69 Å) bonds per nm², for the two new faces together."]}, "run_times": {"this_property": ["The learned potential PET-OMat, first guess at the structure, which DFT may not use (6 atoms): 11 s on 4 vCPUs (AMD EPYC).", "The learned potential PET-OMat, screening and relaxations of candidate slabs, 3 runs (at most 112 atoms): from 54 s (1 face) to 5.1 min (13 faces) on 16 vCPUs (AMD EPYC), summing to 7.1 min.", "r²SCAN relaxation in a fixed cell, 4 runs (cell with vacuum): from 95 s (24 atoms, 40 k-points, 4 steps) to 8.2 min (30 atoms, 24 k-points, 19 steps) on 16 vCPUs, summing to 14 min.", "r²SCAN single point, 5 runs: from 37 s (12 atoms, 588 k-points) to 98 s (24 atoms, 72 k-points, cell with vacuum) on 16 vCPUs, summing to 5.1 min.", "r²SCAN single point, 2 runs (6 atoms): 61 s (1,224 k-points) and 80 s (1,320 k-points) on 4 vCPUs (AMD EPYC).", "Together these used 7.2 vCPU-hours.", "These runs were for 4 cuts of its faces together."]}}